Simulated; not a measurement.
{"formula": "Tl4CdPu3O12", "space_group": "Im-3m", "property": "electric field gradients and quadrupole couplings", "method": {"name": "r²SCAN+U (U = 1 eV on Pu)", "program": "dft", "known_error": "In our tests on 74 crystals, none a known magnet or with a U, 83 quadrupole couplings lay typically 10% from the measured ones, but small ones can be far off, and in four salts with nearly degenerate d orbitals Fe's Mössbauer splittings were mostly 1.6 to 3 times too large."}, "notes": ["The gradients are for atoms at rest. Vzz is the tensor's principal value of largest size. A coupling is the size of eQVzz/h, for the isotope's tabulated quadrupole moment Q (Stone, IAEA, INDC(NDS)-0833, 2021). A site's number counts its element's sites in the structure's order.", "Spin–orbit coupling is left out, which can move the gradients at and beside Tl and Pu. In our tests it moved some heavy elements' by next to nothing, and Bi's in Bi₂Se₃ by over half.", "We haven't compared a gradient at Tl with measurement, so the known error doesn't cover it.", "The remaining notes are on the crystal's structure and ground state.", "r²SCAN+U can choose the wrong magnetic order, or give one to a crystal that really has none."], "caution": "The crystal's structure or ground state is in some doubt; see the notes after the results.", "values": {"sites": {"Tl": {"Vzz_1e21_V_per_m2": 4.79, "asymmetry": 0.04}, "Cd": {"Vzz_1e21_V_per_m2": -0.144, "asymmetry": 0.0}, "Pu": {"Vzz_1e21_V_per_m2": null}, "O1": {"Vzz_1e21_V_per_m2": 4.18, "asymmetry": 0.44, "Vzz_axis": "towards a neighbouring Pu", "isotope": "17O", "quadrupole_coupling_size_MHz": 2.58, "highest_NQR_line_MHz": 0.749}, "O2": {"Vzz_1e21_V_per_m2": 6.14, "asymmetry": 0.24, "Vzz_axis": "along ⟨100⟩ (towards a neighbouring Pu)", "isotope": "17O", "quadrupole_coupling_size_MHz": 3.8, "highest_NQR_line_MHz": 1.13}}}, "structure": {"cell": {"a": 8.578}, "sites": [["Tl", "8c", 0.25, 0.25, 0.25], ["Cd", "2a", 0, 0, 0], ["Pu", "6b", 0, 0.5, 0.5], ["O", "12d", 0.25, 0, 0.5], ["O", "12e", 0.2748, 0, 0]], "relaxed_in": "r²SCAN+U (U = 1 eV on Pu)", "starting_structure": "a calculated one from the Alexandria database"}, "ground_state": {"method": "r²SCAN+U", "program": "dft", "energy_above_hull_meV_per_atom": 182, "magnetic_order": "ferromagnetic", "kind_of_order_is_decided_in_this_method": false}, "notes_on_the_results": {"notes": ["In 10²¹ V/m², Vzz comes out as +39.3 (asymmetry 0.41) at Pu. That isn't given as a value, since the f shell may be partly filled, and this calculation can't be relied on for which of its orbitals are filled.", "By Löwdin's projections, O1's p orbital along the axis of Vzz holds 1.49 electrons, and the two across it 1.62 each on average; O2's p orbital along the axis of Vzz holds 1.49 electrons, and the two across it 1.61 each on average. These counts move charge from anions to cations, so they compare only between sites with like neighbours, and to about 0.03 electron. In our tests an imbalance of under 0.2 electron followed the gradient poorly.", "The gradients are those of the magnetic state, whose order, uneven filling of the orbitals or slight distortion can give a site a gradient or an asymmetry that the structure's symmetry forbids. Where it makes a site's atoms differ, the largest is given. Vzz runs from +4.27 to +4.79 at Tl. An NQR line leaves out the hyperfine field of that order, which would split it.", "The remaining notes are on the crystal's structure and ground state.", "The ground state's moments on plutonium are the spins alone, without the orbital moments that spin–orbit coupling brings. The real moments on plutonium, and their order, may be quite different, or they may vanish.", "The magnetic order is undecided, since the lowest states are too close to rank with confidence.", "The gap depends on the order: in r²SCAN+U and on the same k-points, another state, with opposed spins and no net moment, has a gap that is 0.18 eV wider.", "An order of the f orbitals shifts atoms by up to 0.05 Å, which is averaged out in the structure that is given.", "The electrons with a U may settle in several states, and this is the lowest that a search found in this cell."]}, "run_times": {"this_property": ["r²SCAN+U single point with electric field gradients (20 atoms, 108 k-points, spin-polarised): 45 s on 16 vCPUs (Intel Xeon).", "r²SCAN+U single point (20 atoms, 108 k-points, spin-polarised): 25 s on 16 vCPUs (AMD EPYC).", "Together these used 19 vCPU-minutes."]}}